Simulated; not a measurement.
{"formula": "UPd2Ga", "space_group": "Pnma", "property": "surface energy and work function", "of": {"face": "(1 1 0)", "termination": "PdGa, with UPd at 0.48 Å beneath it as cut"}, "method": {"name": "r²SCAN on a slab", "program": "dft", "known_error": "In our r²SCAN tests on four faces of Fe and Ni, work functions were 0.25 to 1.0 eV too low, and Fe's mean surface energy matched measurement; other magnets' are untested."}, "notes": ["The slab was started in the crystal's magnetic order, and no other was tried at the face.", "Its f electrons can settle in other orbitals than the crystal's, which isn't checked directly. In our tests that moved a metal's surface energy by about 0.1 J/m², and made an oxide's far too high.", "The surface stress is rough: in our test on one face of a metal, it went from 0.8 to 1.9 N/m with the mesh and the thickness.", "The moments are sizes, for each element's outermost atoms, however deep those lie. Each is within a sphere whose radius is about 0.4 of its atom's shortest bond, so a change in that bond at the face changes the value by that alone.", "The cut breaks 13.6 U–Pd (3.04 to 3.25 Å), 10.2 Pd–Ga (2.55 to 2.66 Å), 6.8 Pd–Pd (2.80 to 2.94 Å) and 3.4 U–Ga (3.14 Å) bonds per nm², for the two new faces together.", "The slab is bare and stoichiometric. A learned potential (PET-OMat) chose its cut and starting positions, from which r²SCAN relaxed it. A reconstruction may have been missed, and no other thickness was tried.", "The values leave out spin–orbit coupling.", "The remaining notes are on the crystal's structure and ground state.", "A partly filled 5f shell has several states in r²SCAN, and a calculation can end in one that is up to 0.1 eV per atom above the lowest, with another gap and another ranking of the magnetic orders. In our tests, r²SCAN's volumes for metals with moments on uranium ran from 4% too small to 7% too large.", "DFT can miss strong correlation in the 5f bands of uranium, so the real states at the Fermi level may be quite different.", "r²SCAN can give a metal moments that are too large, or that the real one lacks, and can choose the wrong order."], "caution": "The crystal's structure or ground state is in some doubt; see the notes after the results.", "structure": {"cell": {"a": 7.459, "b": 7.079, "c": 5.701}, "sites": [["U", "4c", 0.0332, 0.25, 0.1493], ["Pd", "8d", 0.1817, 0.052, 0.5794], ["Ga", "4c", 0.3833, 0.25, 0.8443]], "relaxed_in": "r²SCAN", "starting_structure": "a calculated one from the Materials Project", "slab": {"atoms": 96, "thickness_A": 15.4, "surface_cell": {"a": 11.4, "b": 11.75, "gamma": 61.1}}}, "values": {"surface_energy_J_per_m2": 1.27, "work_function_eV": 3.87, "tensile_surface_stress_averaged_over_directions_N_per_m": 0.8, "outer_atoms_move_out_from_slab_middle_A": {"Ga": -0.01, "Pd": -0.34}, "moment_within_spheres_of_topmost_atoms_μB": {"U": 2.65}, "their_moment_within_spheres_in_the_crystal_μB": {"U": 2.46}}, "ground_state": {"method": "r²SCAN", "program": "dft", "energy_above_hull_meV_per_atom": 2, "magnetic_order": "antiferromagnetic"}, "notes_on_the_results": {"notes": ["Another cut of this face gives 1.27 J/m².", "The remaining notes are on the crystal's structure and ground state.", "The ground state's moments on uranium are the spins alone, without the orbital moments that spin–orbit coupling brings. The real moments on uranium, and their order, may be quite different, and in many such metals they vanish.", "In its magnetic order, a distortion shifts atoms by up to 0.02 Å, which is averaged out in the structure that is given.", "Spin–orbit coupling takes the ground state's density of states at the Fermi level from 0.56 to 0.72 per eV per atom. So large a change may come from a sharp peak, and is then unreliable."]}, "run_times": {"this_property": ["The learned potential PET-OMat, first guess at the structure, which DFT may not use (32 atoms): 7 s on 4 vCPUs (AMD EPYC).", "The learned potential PET-OMat, screening and relaxations of candidate slabs, 4 runs (at most 96 atoms): from 63 s (1 face) to 3.5 min (8 faces) on 16 vCPUs, summing to 7.3 min.", "r²SCAN relaxation in a fixed cell, 2 runs (96 atoms, 16 k-points, spin-polarised, cell with vacuum): 19 min (7 steps) and 23 min (8 steps) on 32 vCPUs (Intel Xeon).", "r²SCAN relaxation in a fixed cell, 2 runs (64 atoms, spin-polarised, cell with vacuum): 7.1 min (16 k-points, 5 steps) and 19 min (20 k-points, 6 steps) on 16 vCPUs (Intel Xeon).", "r²SCAN single point, 7 runs (spin-polarised): from 4.5 min (32 atoms, 324 k-points) to 22 min (96 atoms, 25 k-points, cell with vacuum) on 16 vCPUs, summing to 81 min.", "Together these used 53 vCPU-hours.", "These runs were for 4 cuts of its faces together."]}}